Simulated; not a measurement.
{"formula": "NaSr3Sb2H", "space_group": "Immm", "property": "Bader charges", "method": {"name": "r²SCAN+rVV10, with Bader's analysis of the density", "program": "our DFT code", "known_error": "In our tests on over 100 crystals, our DFT code's and VASP's mean charges of an element differed by 0.01 e in the median, and by about 0.3 e at most, in perchlorates, where our DFT code's match a calculation with all the electrons."}, "notes": ["Sites are numbered by element in the order of the structure's list, and are given only where an element's atoms differ by 0.05 e or more.", "A Bader charge is not an oxidation state: in a salt it's usually smaller, and in an alloy it also counts how the atoms share the space.", "Our own script averages the atoms' charges, and gives any maximum of the density on a bond between two like atoms of a non-metal or metalloid to those atoms.", "The values leave out spin–orbit coupling.", "The remaining notes are on the crystal's structure and ground state.", "The gap in r²SCAN+rVV10 is typically 20 to 30% too narrow, by our tests."], "values": {"mean_charges_e": {"Na": 0.8, "Sr": 1.39, "Sb": -2.08, "H": -0.81}, "charges_of_unlike_sites_e": {"Sr1": 1.36, "Sr2": 1.41}, "mean_basin_volumes_Å3": {"Na": 9.9, "Sr": 21.6, "Sb": 57.7, "H": 14.6}}, "structure": {"cell": {"a": 4.739, "b": 4.923, "c": 17.55}, "sites": [["Na", "2a", 0, 0, 0], ["Sr", "2c", 0.5, 0.5, 0], ["Sr", "4j", 0.5, 0, 0.1741], ["Sb", "4j", 0.5, 0, 0.3649], ["H", "2b", 0, 0.5, 0.5]], "relaxed_in": "r²SCAN+rVV10", "starting_structure": "a calculated one from the Alexandria database"}, "ground_state": {"method": "r²SCAN+rVV10", "program": "our DFT code", "energy_above_hull_meV_per_atom": 0, "magnetic_order": "none"}, "run_times": {"this_property": ["Our DFT code, r²SCAN+rVV10 single point with Bader charges (7 atoms, 240 k-points): 17 s on 4 vCPUs (AMD EPYC)."]}}